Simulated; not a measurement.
{"formula": "LaFe", "space_group": "R-3m", "property": "orbital make-up of the electronic states", "method": {"name": "r²SCAN+rVV10, with Löwdin's projections of the states", "program": "our DFT code", "known_error": "In our tests on 61 crystals, our DFT code and VASP agreed within 0.05 eV on a centre and 1 point on a share nine times in ten, but another choice of orbitals often changes a share by 10 to 60% of itself, and typically moves a centre by 0.1 eV, or by 0.3 for an early metal's d and 0.7 for a metal's p."}, "notes": ["Our DFT code projects the states on free atoms' orbitals, made orthogonal by Löwdin's method, and our own script averages over energy, so counts and shares are approximate.", "A shell's centre is the mean energy of the middle 80% of its filled states, over all its element's atoms, and its marks are the means around their 10% and 90% points. Its count includes its share of the bonds, so a formally empty shell has one too.", "Energies are from the Fermi level, and states are counted down to −12 eV, or −17 for La 5d. A shell may have gaps between its marks, so its centre is a mean and needn't be a level. Weight in a distant band can pull a mark far out, and the centre too.", "Densities of states are of both spins, and are converged to about 5%, except beside narrow peaks and in dips. Those at the Fermi level are averaged over about 0.1 eV, so beside a steep edge they take in its tail.", "The rest of the states lies in shells that aren't named, such as most elements' outer s, or in no orbital, as between the atoms. Most metals' empty p shells aren't projected on, so their neighbours' counts and shares take in part of that weight.", "The d shell of La is wide enough to take in part of the neighbours' states, so its weight in the filled states and at the Fermi level can be too high.", "The f shell of La is empty in the free atom, so its count is mixed in from other states, and its weight in the filled states and at the Fermi level depends much on the projection.", "The remaining notes are on the crystal's structure and ground state.", "r²SCAN puts the magnetic metals Cr, Fe and Co too low in energy beside many of their compounds, so one that has been made can seem unstable, most of all where that element is among its competing phases.", "r²SCAN+rVV10 can give a metal moments that are too large, or that the real one lacks, and can choose the wrong order."], "caution": "The crystal's structure or ground state is in some doubt; see the notes after the results.", "structure": {"cell": {"a": 4.206, "c": 19.065}, "sites": [["La", "6c", 0, 0, 0.0963], ["Fe", "6c", 0, 0, 0.3234]], "relaxed_in": "r²SCAN+rVV10", "starting_structure": "a calculated one from the Alexandria database"}, "values": {"filled_shells": {"La 5d": {"electrons_per_atom": 2.5, "centre_eV": -1.44, "lower_mark_eV": -3.4, "upper_mark_eV": -0.2}, "La 4f": {"electrons_per_atom": 0.2, "centre_eV": -1.07, "lower_mark_eV": -3.0, "upper_mark_eV": -0.2}, "Fe 3d": {"electrons_per_atom": 6.7, "centre_eV": -2.14, "lower_mark_eV": -3.5, "upper_mark_eV": -0.5}}, "states_at_the_fermi_level_per_eV_per_atom": 0.89, "mean_states_per_eV_per_atom_in_ranges_from_the_fermi_level": {"−1.5 to 0 eV": 1.35, "−0.3 to 0 eV": 1.25, "0 to 0.3 eV": 0.84, "0 to 1.5 eV": 1.02}, "shares_at_the_fermi_level_percent": {"Fe 3d": 42, "La 5d": 39, "La 4f": 5, "the rest": 15}, "states_at_the_fermi_level_per_eV_per_atom_of_its_element": {"La 5d": 0.69, "La 4f": 0.084, "Fe 3d": 0.74}}, "ground_state": {"method": "r²SCAN+rVV10", "program": "our DFT code", "energy_above_hull_meV_per_atom": 224, "magnetic_order": "antiferromagnetic"}, "notes_on_the_results": {"notes": ["Within 1.5 eV of the Fermi level the density of states, per eV and atom and averaged over about 0.1 eV, is highest (2.03) at −0.75 eV. It stays above half of that from −1.03 to −0.08 eV. Within 1.5 eV of the Fermi level it is lowest (0.65) at −1.20 eV.", "The remaining notes are on the crystal's structure and ground state.", "The crystal's relaxation moved far from the starting structure.", "The crystal's strongest bonds, judged by their lengths, formed layers before its relaxation, and now form a three-dimensional network."]}, "run_times": {"this_property": ["Our DFT code, r²SCAN+rVV10 single point with density of states (8 atoms, 10×10×10 k-mesh, 18×18×18 k-mesh for the density of states, spin-polarised): 76 s on 16 vCPUs (AMD EPYC)."]}}